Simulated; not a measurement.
{"material": "amorphous Sn₇₉Si₂₁ oxide", "family": "amorphous oxide semiconductors", "design": {"base": "Sn", "second": "Si", "second_percent": 21, "third": null, "third_percent": 0, "fourth": null, "fourth_percent": 0}, "nominal_atomic_percent": {"O": 66.67, "Si": 7.0, "Sn": 26.33}, "method": "One cell of this glass, which learned potentials quenched from the melt and DFT then relaxed. One cell's values scatter about the glass's. Springs kept the hot anions from pairing. So fast a quench leaves more disorder than a real glass has, and the composition may really crystallise or unmix. VASP then calculated the cells in r²SCAN+rVV10 at one k-point, without spin. A cell counts as relaxed if no force is over 0.15 eV/Å. A learned potential proposes how the ions follow a strain or a field, and directions in which it slides are pinned. That can leave one cell's modulus a fifth too high. The moduli are Voigt's averages, an upper bound. Neighbours are counted within 1.32 times the cation's usual distance to its three nearest anions, and their means are over the cations. The mean bond length averages each kind of bond's median. The formation energy is from the elements' crystals and molecules, whose runs had their own cutoff and k-meshes, with no correction. The electrons' responses are plain r²SCAN's. The spectrum is of independent electrons on a finer mesh, with the empty bands raised by HSE06's shift. Tauc's line is fitted where α is 30,000 to 200,000 per cm, and no gap is given where it ends well below the cells' lowest transitions. The index is at 633 nm, from ε∞ in a finite field, with that spectrum's dispersion.", "check_against_measurements": {"summary": "Against measurements on dense films and bulk glasses of oxides and oxynitrides, this method's mean error, and its root-mean-square error in a change, were: density 1% low and 5% (45 cases); Young's modulus 18% low and 21% (29 cases); index 1% high and 3% (34 cases); dielectric constant κ 3% low and 37% (76 cases); Tauc gap 13% low and 23% (31 cases, and 1 with no value). Over amorphous materials of all sorts, they were 1% high and 2% for 50 bond lengths, and 1% high and 13% for 53 coordination numbers. No formation energy or thermal conductivity was compared.", "properties": {"density": {"bar": "met", "least_change_taken_as_resolved": "12%"}, "Young's modulus": {"bar": "missed, with an error in a change of 21% (23% among films), against a bar of 11% and 64% for predicting no change", "least_change_taken_as_resolved": "26%"}, "refractive index": {"bar": "missed, with an error in a change of 4.1% among films, against a bar of 3.5% and 19% for predicting no change", "least_change_taken_as_resolved": "7%"}, "dielectric constant κ": {"bar": "missed, with an error in a change of 37% (45% among films), against a bar of 15% and 90% for predicting no change", "least_change_taken_as_resolved": "57%"}, "mean bond length": {"bar": "missed, with an error in a change of 2.7% among films, against a bar of 2% and 22% for predicting no change", "least_change_taken_as_resolved": "4%"}, "mean coordination number": {"bar": "missed, with an error in a change of 13% (15% among films), against a bar of 10% and 69% for predicting no change", "least_change_taken_as_resolved": "17%"}}}, "atoms_in_the_cell": {"O": 66, "Si": 7, "Sn": 26}, "density_g_per_cm3": 5.701, "youngs_modulus_gpa": 89.732, "mean_coordination": 5.576, "mean_bond_length_angstrom": 2.005, "formation_energy_ev_per_atom": -1.939, "bulk_modulus_gpa": 103.533, "shear_modulus_gpa": 33.098, "failures": [], "structure_from_the_learned_potential": {"cubic_cell_side_angstrom": 10.837, "positions_angstrom": {"O": [[2.294, 1.625, 7.357], [5.273, 9.858, 10.355], [2.826, 8.858, 0.156], [7.774, 0.417, 9.616], [9.191, 1.546, 0.788], [6.118, 7.766, 9.115], [0.118, 0.705, 2.44], [9.582, 7.118, 6.153], [9.4, 1.806, 4.748], [4.155, 3.952, 0.441], [6.441, 9.938, 4.847], [3.647, 10.364, 5.852], [3.352, 6.485, 9.992], [4.872, 8.037, 4.555], [5.223, 1.409, 0.608], [4.505, 2.473, 5.575], [7.316, 2.629, 8.08], [2.951, 9.917, 8.58], [6.769, 7.909, 6.534], [10.736, 9.388, 0.06], [7.253, 7.423, 3.945], [8.232, 8.913, 0.641], [0.784, 10.338, 6.61], [10.196, 5.982, 8.473], [10.75, 6.078, 3.853], [0.626, 8.546, 8.47], [10.589, 2.093, 6.987], [5.055, 3.641, 3.496], [3.809, 5.138, 7.227], [9.149, 9.279, 5.149], [10.327, 3.612, 3.214], [8.76, 10.806, 7.026], [7.072, 2.519, 2.859], [0.249, 3.439, 0.663], [4.642, 6.721, 1.629], [0.394, 6.557, 0.412], [2.601, 10.646, 2.992], [10.319, 8.587, 2.792], [9.392, 3.176, 9.444], [9.816, 4.495, 6.171], [8.856, 8.548, 8.73], [1.417, 7.812, 5.766], [5.642, 5.474, 5.361], [3.52, 5.696, 4.015], [1.96, 5.023, 1.757], [5.703, 5.208, 8.885], [8.366, 0.1, 2.961], [2.071, 3.762, 9.605], [4.023, 7.799, 7.502], [2.46, 0.752, 0.071], [6.783, 3.209, 10.578], [1.716, 4.505, 5.257], [8.978, 6.286, 2.141], [6.61, 5.15, 1.938], [8.065, 5.922, 10.453], [5.612, 0.26, 7.997], [2.366, 2.292, 2.342], [8.818, 4.038, 1.116], [7.832, 5.551, 7.487], [0.21, 0.644, 8.887], [2.084, 7.683, 2.771], [6.811, 1.71, 5.304], [4.523, 2.596, 8.63], [4.902, 9.442, 2.22], [4.967, 1.064, 3.425], [1.345, 1.674, 4.628]], "Si": [[9.43, 5.748, 7.069], [1.578, 1.097, 3.124], [9.644, 2.957, 0.179], [6.414, 8.344, 5.056], [7.987, 5.477, 1.169], [5.785, 2.238, 4.167], [0.862, 0.972, 7.378]], "Sn": [[3.828, 4.501, 9.181], [2.722, 6.856, 1.109], [7.538, 4.415, 9.108], [8.977, 1.512, 8.26], [4.362, 10.097, 3.975], [5.708, 3.25, 1.502], [6.025, 1.551, 9.515], [1.43, 10.14, 9.928], [1.777, 6.534, 4.332], [4.179, 1.196, 7.093], [2.266, 3.178, 0.633], [9.085, 2.019, 2.794], [4.213, 8.318, 9.477], [3.997, 10.648, 1.015], [5.661, 6.415, 7.24], [10.792, 5.206, 1.951], [9.301, 7.512, 4.014], [5.365, 6.246, 3.377], [8.132, 0.232, 5.05], [9.937, 9.035, 7.015], [10.222, 7.488, 9.831], [7.236, 9.276, 9.828], [0.102, 3.194, 5.175], [2.489, 8.994, 6.85], [9.631, 9.992, 1.666], [3.784, 4.302, 5.403]]}}, "structure_relaxed_by_dft": {"cubic_cell_side_angstrom": 10.812, "positions_angstrom": {"O": [[2.291, 1.618, 7.345], [5.262, 9.852, 10.331], [2.818, 8.857, 0.167], [7.77, 0.409, 9.601], [9.151, 1.541, 0.777], [6.106, 7.739, 9.106], [0.11, 0.703, 2.427], [9.572, 7.098, 6.127], [9.375, 1.793, 4.737], [4.143, 3.945, 0.441], [6.412, 9.927, 4.842], [3.628, 10.335, 5.845], [3.333, 6.478, 9.964], [4.85, 8.017, 4.557], [5.218, 1.41, 0.615], [4.488, 2.46, 5.565], [7.296, 2.623, 8.057], [2.95, 9.91, 8.563], [6.76, 7.901, 6.53], [10.711, 9.365, 0.055], [7.227, 7.411, 3.934], [8.194, 8.884, 0.66], [0.773, 10.306, 6.591], [10.182, 5.952, 8.444], [10.725, 6.06, 3.837], [0.649, 8.514, 8.441], [10.559, 2.096, 6.974], [5.029, 3.629, 3.496], [3.788, 5.12, 7.198], [9.112, 9.256, 5.126], [10.292, 3.599, 3.205], [8.735, 10.778, 7.015], [7.058, 2.525, 2.856], [0.26, 3.401, 0.666], [4.636, 6.725, 1.616], [0.399, 6.528, 0.408], [2.592, 10.61, 2.979], [10.31, 8.581, 2.788], [9.378, 3.181, 9.411], [9.771, 4.476, 6.137], [8.845, 8.527, 8.708], [1.42, 7.799, 5.737], [5.649, 5.45, 5.348], [3.525, 5.7, 4.009], [1.961, 5.003, 1.76], [5.68, 5.189, 8.863], [8.327, 0.094, 2.946], [2.05, 3.751, 9.585], [4.013, 7.776, 7.484], [2.461, 0.781, 0.079], [6.78, 3.206, 10.562], [1.714, 4.481, 5.234], [8.957, 6.293, 2.138], [6.595, 5.143, 1.94], [8.047, 5.926, 10.418], [5.617, 0.244, 7.975], [2.358, 2.295, 2.365], [8.817, 4.056, 1.102], [7.808, 5.545, 7.465], [0.202, 0.633, 8.865], [2.093, 7.689, 2.767], [6.789, 1.712, 5.308], [4.51, 2.58, 8.626], [4.919, 9.417, 2.225], [4.952, 1.055, 3.418], [1.331, 1.651, 4.638]], "Si": [[9.407, 5.73, 7.04], [1.568, 1.086, 3.127], [9.625, 2.951, 0.171], [6.396, 8.335, 5.053], [7.966, 5.488, 1.163], [5.765, 2.232, 4.167], [0.856, 0.97, 7.352]], "Sn": [[3.8, 4.494, 9.152], [2.711, 6.837, 1.107], [7.517, 4.409, 9.087], [8.958, 1.508, 8.244], [4.345, 10.066, 3.973], [5.694, 3.246, 1.501], [6.021, 1.54, 9.5], [1.434, 10.134, 9.919], [1.772, 6.516, 4.311], [4.177, 1.187, 7.087], [2.271, 3.134, 0.628], [9.055, 2.009, 2.782], [4.205, 8.305, 9.458], [3.999, 10.626, 1.03], [5.658, 6.396, 7.218], [10.766, 5.176, 1.943], [9.278, 7.494, 3.989], [5.364, 6.25, 3.365], [8.106, 0.234, 5.04], [9.908, 9.012, 6.989], [10.224, 7.458, 9.79], [7.222, 9.245, 9.81], [0.096, 3.183, 5.159], [2.479, 8.966, 6.846], [9.6, 9.97, 1.656], [3.776, 4.29, 5.377]]}}, "run_times": ["melt and quench on the learned potential PET-MAD-S 1.6 (with VASP's single points, to correct its pressure), 6 runs (99 to 102 atoms): 2,698 to 4,945 s each on 16 vCPUs (AMD EPYC, Intel Xeon).", "r²SCAN+rVV10 relaxation in VASP, 6 runs (99 to 102 atoms): 400 to 1,255 s each on 16 vCPUs (AMD EPYC, Intel Xeon).", "r²SCAN response to a field in VASP, 4 runs (99 to 102 atoms): 1,310 to 2,608 s each on 16 vCPUs (AMD EPYC, Intel Xeon).", "r²SCAN+rVV10 force constants in VASP, 4 runs (99 to 102 atoms): 706 to 1,041 s each on 16 vCPUs (AMD EPYC, Intel Xeon).", "r²SCAN+rVV10 elastic constants in VASP, 6 runs (99 to 102 atoms): 1,052 to 1,882 s each on 16 vCPUs (AMD EPYC, Intel Xeon).", "HSE06 levels in VASP, 4 runs (99 to 102 atoms): 251 to 426 s each on 16 vCPUs (AMD EPYC, Intel Xeon).", "r²SCAN optical spectrum in VASP, 4 runs (99 to 102 atoms): 976 to 2,070 s each on 16 vCPUs (AMD EPYC, Intel Xeon).", "r²SCAN response to a field in VASP (again, by damped steps, as the Born charges had missed their sum rule) (102 atoms): 4,407 s on 16 vCPUs (AMD EPYC)."]}